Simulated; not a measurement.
{"formula": "Ca3MoN3", "space_group": "Cmcm", "property": "orbital make-up of the electronic states", "method": {"name": "r²SCAN, with Löwdin's projections of the states", "program": "our DFT code", "known_error": "In our tests on 61 crystals, our DFT code and VASP agreed within 0.05 eV on a centre and 1 point on a share nine times in ten, but another choice of orbitals often changes a share by 10 to 60% of itself, and typically moves a centre by 0.1 eV, or by 0.3 for an early metal's d and 0.7 for a metal's p."}, "notes": ["Our DFT code projects the states on free atoms' orbitals, made orthogonal by Löwdin's method, and our own script averages over energy, so counts and shares are approximate.", "A shell's centre is the mean energy of the middle 80% of its filled states, over all its element's atoms, and its marks are the means around their 10% and 90% points. Its count includes its share of the bonds, so a formally empty shell has one too.", "What a shell has below the lowest energy that is counted, as in the 2s bands of N, O and F, is left out, so its count can be short.", "Energies are from the Fermi level, and states are counted down to −12 eV. A shell may have gaps between its marks, so its centre is a mean and needn't be a level. Weight in a distant band can pull a mark far out, and the centre too.", "Densities of states are of both spins, and are converged to about 5%, except beside narrow peaks and in dips. Those at the Fermi level are averaged over about 0.1 eV, so beside a steep edge they take in its tail.", "The rest of the states lies in shells that aren't named, such as most elements' outer s, or in no orbital, as between the atoms. Most metals' empty p shells aren't projected on, so their neighbours' counts and shares take in part of that weight.", "The empty d shell of Ca is projected on for the shares, and not for the counts.", "The d shell of Ca is wide enough to take in part of the neighbours' states, so its weight at the Fermi level can be too high.", "The remaining notes are on the crystal's structure and ground state.", "r²SCAN can give a metal moments that are too large, or that the real one lacks, and can choose the wrong order."], "caution": "The crystal's structure or ground state is in some doubt; see the notes after the results.", "structure": {"cell": {"a": 8.665, "b": 10.364, "c": 5.085}, "sites": [["Ca", "4c", 0, 0.1077, 0.25], ["Ca", "8g", 0.2182, 0.3852, 0.25], ["Mo", "4c", 0, 0.6893, 0.25], ["N", "4c", 0, 0.8749, 0.25], ["N", "8g", 0.2034, 0.6238, 0.25]], "relaxed_in": "r²SCAN", "starting_structure": "a calculated one from the Open Quantum Materials Database"}, "values": {"filled_shells": {"Mo 4d": {"electrons_per_atom": 4.5, "centre_eV": -3.63, "lower_mark_eV": -5.3, "upper_mark_eV": -0.7}, "N 2p": {"electrons_per_atom": 4.5, "centre_eV": -3.72, "lower_mark_eV": -5.1, "upper_mark_eV": -2.6}}, "states_at_the_fermi_level_per_eV_per_atom": 0.046, "mean_states_per_eV_per_atom_in_ranges_from_the_fermi_level": {"−1.5 to 0 eV": 0.12, "−0.3 to 0 eV": 0.46, "0 to 0.3 eV": 0.047, "0 to 1.5 eV": 0.42}, "shares_at_the_fermi_level_percent": {"Mo 4d": 48, "Ca 3d": 26, "N 2p": 23, "the rest": 3}, "states_at_the_fermi_level_per_eV_per_atom_of_its_element": {"Ca 3d": 0.028, "Mo 4d": 0.15, "N 2p": 0.025}}, "ground_state": {"method": "r²SCAN", "program": "our DFT code", "energy_above_hull_meV_per_atom": 0, "magnetic_order": "antiferromagnetic"}, "notes_on_the_results": {"notes": ["Within 1.5 eV of the Fermi level the density of states, per eV and atom and averaged over about 0.1 eV, is highest (0.69) at +1.10 eV. It stays above half of that from +0.38 to +1.33 eV. Unaveraged, it is under 0.002, as in a gap or a very light band, from about −1.31 to −0.36 eV.", "The remaining notes are on the crystal's structure and ground state.", "Learned potentials relaxed some other structures of this formula and put them higher, and DFT didn't calculate them, so one may still be lower.", "The ground state's bands, in r²SCAN, touch or overlap only slightly, and that functional can close a real gap."]}, "run_times": {"this_property": ["Our DFT code, r²SCAN single point with density of states, 2 runs (28 atoms, 112 k-points, 728-point k-mesh for the density of states, spin-polarised): 1.8 min each on 16 vCPUs (AMD EPYC).", "Of these, the runs added for the analysis of the shells (methods run: r²SCAN) used 29 vCPU-minutes.", "Of these, the runs added for the analysis of the Fermi level (methods run: r²SCAN) used 29 vCPU-minutes.", "A calculation may also rest on runs that weren't added for it."]}}